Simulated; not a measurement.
{"formula": "Ag7PdF12", "space_group": "R-3", "property": "magnetic moments under pressure", "method": {"name": "r²SCAN, from cells of slightly less and more volume with the shape and atoms relaxed, at 0 K", "program": "dft", "known_error": "In our tests of r²SCAN on three strongly magnetic metals, the net moment's fall with pressure was within 12% of the measured one in two of them, but three times too small in YFe₂, and in 29 crystals whose d ln m/d ln V was 1 or more, another meta-GGA found no magnetic order in half, and typically differed by a factor of two in the rest."}, "notes": ["The remaining notes are on the crystal's structure and ground state.", "Without a U, r²SCAN can turn an insulating oxide or halide with moments into a metal.", "r²SCAN can give a metal moments that are too large, or that the real one lacks, and can choose the wrong order."], "caution": "Some of these results are doubtful; see the notes after them.", "structure": {"cell": {"a": 12.529, "c": 6.579}, "sites": [["Ag", "3a", 0, 0, 0], ["Ag", "18f", 0.0092, 0.4338, 0.8221], ["Pd", "3b", 0, 0, 0.5], ["F", "18f", -0.0072, 0.1204, 0.3202], ["F", "18f", 0.0545, 0.6241, 0.7901]], "relaxed_in": "r²SCAN", "starting_structure": "a calculated one from the Alexandria database"}, "values": {"log_moment_slope_with_log_volume": -0.65, "hydrostatic_bulk_modulus_GPa": 32.2}, "ground_state": {"method": "r²SCAN", "program": "dft", "energy_above_hull_meV_per_atom": 67, "magnetic_order": "ferromagnetic", "kind_of_order_is_decided_in_this_method": false}, "notes_on_the_results": {"notes": ["With 2% less and more volume (steps of 0.02 in ln V), and the shape and atoms relaxed, in the same magnetic order, the pressure changes by +0.64 and −0.64 GPa, which is a bulk modulus of 32.2 GPa. Each 1% of volume changes a by 0.33% and c by 0.34%.", "The integral of the spin density's size, which is 0.06 μB per atom, changes by +1.32% when squeezed and by −1.29% when stretched, so d ln m/d ln V is −0.65. The net moment changes by +0.009 and −0.009 μB per formula unit.", "Its elastic constants didn't settle whether the structure is mechanically stable, and these results are for it with its symmetry kept.", "The remaining notes are on the crystal's structure and ground state.", "The magnetic order is undecided, since the lowest states are too close to rank with confidence.", "The ground state's Fermi level lies about 0.3 eV below a gap of about 0.4 eV, with 1 hole between them for every 20 atoms."]}, "run_times": {"this_property": ["r²SCAN relaxation in a fixed cell, 7 runs (20 atoms, 320 k-points, spin-polarised): from 30 s (1 step) to 93 s (6 steps) on 16 vCPUs (AMD EPYC), summing to 7.3 min."]}}